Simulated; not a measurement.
{"formula": "Ag2NiTi2Se6", "space_group": "P-31m", "property": "electric field gradients and quadrupole couplings", "method": {"name": "r²SCAN", "program": "our DFT code", "known_error": "In our tests on 74 crystals, none a known magnet or with a U, 83 quadrupole couplings lay typically 10% from the measured ones, but small ones can be far off, and in four salts with nearly degenerate d orbitals Fe's Mössbauer splittings were mostly 1.6 to 3 times too large."}, "notes": ["The gradients are for atoms at rest. Vzz is the tensor's principal value of largest size. A coupling is the size of eQVzz/h, for the isotope's tabulated quadrupole moment Q (Stone, IAEA, INDC(NDS)-0833, 2021).", "The gradient at Ni is less sure than the known error says. In our repeats of gradients over 0.3 × 10²¹ V/m² that passed our other checks, our DFT code's and VASP's sizes differed by over a quarter at 17 of 48 sites of Ni and 12 of 44 of Ir, against 4% of all others.", "The gradients are those of the magnetic state, whose order, uneven filling of the orbitals or slight distortion can give a site a gradient or an asymmetry that the structure's symmetry forbids. Where it makes a site's atoms differ, the largest is given. An NQR line leaves out the hyperfine field of that order, which would split it.", "The remaining notes are on the crystal's structure and ground state.", "r²SCAN's large moments can open a gap in a chalcogenide or pnictide of Fe, Co or Ni that is really a metal, as FeSe is, though a real gap may also be over twice as wide.", "r²SCAN can choose the wrong magnetic order, or give one to a crystal that really has none."], "caution": "Some of these results are doubtful; see the notes after them.", "structure": {"cell": {"a": 6.362, "c": 6.576}, "sites": [["Ag", "2c", "1/3", "2/3", 0], ["Ni", "1b", 0, 0, 0.5], ["Ti", "2d", "1/3", "2/3", 0.5], ["Se", "6k", 0.3259, 0, 0.2807]], "relaxed_in": "r²SCAN", "starting_structure": "a calculated one from the Alexandria database"}, "values": {"sites": {"Ag": {"Vzz_1e21_V_per_m2": -1.63, "asymmetry": 0.0}, "Ni": {"Vzz_1e21_V_per_m2": -0.78, "asymmetry": 0.0, "isotope": "61Ni", "quadrupole_coupling_size_MHz": 3.06, "highest_NQR_line_MHz": 1.53}, "Ti": {"Vzz_1e21_V_per_m2": -0.38, "asymmetry": 0.0, "Vzz_axis": "along c", "isotope": "49Ti", "quadrupole_coupling_size_MHz": 2.24, "highest_NQR_line_MHz": 0.48}, "Se": {"Vzz_1e21_V_per_m2": 7.49, "asymmetry": 0.98}}}, "ground_state": {"method": "r²SCAN", "program": "our DFT code", "energy_above_hull_meV_per_atom": 52, "magnetic_order": "antiferromagnetic"}, "notes_on_the_results": {"notes": ["Where the asymmetry is near 1, Vzz's sign and axis say little."]}, "run_times": {"this_property": ["Our DFT code, r²SCAN single point with electric field gradients (22 atoms, 96 k-points, spin-polarised): 21 s on 16 vCPUs (AMD EPYC)."]}}